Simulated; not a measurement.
{"formula": "La2Zn", "space_group": "Cmcm", "property": "relaxed structure and formation energy", "method": {"name": "r²SCAN", "program": "dft", "known_error": "On alloys and other crystals with few anions or none in our tests, it missed measured formation enthalpies by 0.05 eV per atom and volumes by 1.5% on average. Its competing phases and elements may have used any of our builds. Put on one zero, their energies agreed within 0.13 meV per atom in nine of ten, but about one magnetic run in fifty ended in another state."}, "notes": ["The hull is built from a list of measured and predicted phases of these elements, in the same method. Most of those were relaxed by a learned potential and then loosely by DFT, which in a few left the potential's cell as it was.", "The states at the Fermi level are averaged over about 0.1 eV.", "A label such as La1 counts that element's sites, in the structure's order.", "The formation energy is relative to double hcp La and hcp Zn."], "values": {"formation_energy_eV_per_atom": -0.217, "energy_above_hull_meV_per_atom": 24, "cohesive_energy_eV_per_atom": 3.33, "band_gap_eV": 0.0, "states_at_fermi_level_per_eV_per_atom": 1.04, "unenhanced_sommerfeld_coefficient_mJ_per_K2_per_mol_of_atoms": 2.46, "density_g_per_cm3": 6.28, "volume_Å3_per_atom": 30.26, "magnetic_order": "none", "dimensions_of_bonding": 3, "is_polar": false, "nearest_neighbours_Å": {"La–Zn": 3.18}, "neighbours": {"La1": "6 Zn (2 at 3.21 and 4 at 3.33 Å) and 8 La at 3.73 to 4.07 Å", "La2": "2 Zn at 3.18 Å and 10 La at 3.48 to 4.07 Å", "Zn": "8 La (2 at 3.18, 2 at 3.21 and 4 at 3.33 Å)"}, "shortest_distances_of_other_pairs_Å": {"Zn–Zn": 3.75}, "lowest_mixture_of_other_formulas": [{"formula": "La5Zn3", "space_group": "P4/mmm", "share_of_atoms": 0.889, "formation_energy_eV_per_atom": -0.261, "structure_is_from": "Alexandria"}, {"formula": "La", "share_of_atoms": 0.111}], "energy_above_that_mixture_meV_per_atom": 14}, "structure": {"cell": {"a": 3.84, "b": 17.402, "c": 5.434}, "sites": [["La", "4c", 0, 0.0738, 0.25], ["La", "4c", 0, 0.7797, 0.25], ["Zn", "4c", 0, 0.4256, 0.25]], "relaxed_in": "r²SCAN", "before_relaxation": {"source": "a calculated one from the Alexandria database", "space_group": "Cmcm", "cell": {"a": 3.826, "b": 17.259, "c": 5.491}, "sites": [["La", "4c", 0, 0.0755, 0.25], ["La", "4c", 0, 0.7776, 0.25], ["Zn", "4c", 0, 0.4262, 0.25]]}}, "notes_on_the_results": {"notes": ["DFT reaches this structure both by itself and after a learned potential has taken the relaxation's first steps. No distortion of lower symmetry was looked for, except any that an order of spins or orbitals brings, so the crystal may be unstable against one.", "The crystal lies 24 meV per atom above another structure of this formula, one built by analogy with a form of La₂Mg, in space group I4/mmm. That structure has a formation energy of −0.242 eV per atom and 30.2 Å³ per atom, and is listed with 3 atoms in its primitive cell. On its own mesh of k-points, that structure's gap is zero in r²SCAN.", "No lower state came from starting with parallel or opposed spins."]}, "run_times": {"relaxation_and_ground_state": ["The learned potential PET-MAD, first guess at the structure, which DFT may not use (6 atoms): 11 s on 4 vCPUs (AMD EPYC).", "r²SCAN single point, 13 runs (6 atoms): from 10 s (216 k-points, light settings) to 74 s (216 k-points, spin-polarised, light settings) on 4 vCPUs (Intel Xeon), summing to 5.7 min.", "r²SCAN single point, 6 runs (12 atoms, spin-polarised, light settings): from 13 s (120 k-points) to 39 s (144 k-points) on 16 vCPUs (Intel Xeon), summing to 2.3 min.", "r²SCAN relaxation, 2 runs (6 atoms): 17 s (135 k-points, 4 steps) and 42 s (216 k-points, 7 steps) on 4 vCPUs (Intel Xeon).", "r²SCAN single point with band energies (6 atoms, 280 k-points, bands at 228 k-points): 11 s on 16 vCPUs (Intel Xeon).", "Together these used 67 vCPU-minutes."]}}